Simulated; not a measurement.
{"series": "On the fivefold site of the (01-12) face of a trifluoride of corner-sharing octahedra, SiHCl(CH₃)₂ hands one Cl to a metal atom, and leaves with one of the surface's halogen atoms", "what_changes": "the compound", "about": "These values are gathered from the members' own records, and the series may have further members that aren't given here. A pair of members is compared in the methods that have both. The methods disagree on it if two put it in opposite orders, each by more than any stated margin, and it's otherwise too close to tell if one is within that margin. Signs are counted likewise. A percentage is null where the mean size is within the margin. Agreement between methods doesn't show that they're right.", "quantities": [{"quantity": "the barrier from the lowest earlier minimum on the surface to the saddle, in eV", "methods_and_checks": ["A model of a step in thermal atomic layer etching. Materials and reagents are varied systematically, so this pair needn't be a known or workable etch. A star marks what is bound to the surface. Each gas is the one written molecule, though some would condense or form dimers, as those of Al and Ga do strongly. Plane-wave PAW DFT on slabs in the DFT code, with no zero-point terms. A learned potential proposed the structures, r²SCAN+rVV10 converged them, and any other method is a single point on those. This sort missed our check against the temperatures at which chlorosilanes begin to exchange Cl for F on fluoride powders, which tests only an order. Over 14 cases, the path's highest point over the free reagent in r²SCAN+rVV10 put 16 of 22 like pairs (73%) in the measured order, where the mark was 75% and chance gives 50%. No other reagent or sort of surface was tested. Si(CH₃)₄, which doesn't react, lay above SiCl₄ on 5 of the 5 fluorides that have both values, where the mark was 5 of 6. No single step's measured barrier was found. RPBE has no dispersion term, so can put a state that dispersion binds, as it does a large adsorbed molecule, far too high. The methods' agreement is therefore also counted without it. A search with twice the effort and another seed led DFT to a highest saddle or a product over 0.1 eV lower in 8 of 28 repeated cases (by up to 1.19 eV), and to another sort of outcome in 3. On bare oxides alone, it found a lower one in 4 of 7. "], "members": [{"member": "AlF₃", "note": "F* + SiHCl(CH₃)₂ → Cl* + SiHF(CH₃)₂. Si goes to a terminal F that isn't bonded to that Al atom. In r²SCAN+rVV10 this path's own products lie 0.5 eV above the saddle. Once the gas had left, the ligand moved to another atom.", "r²SCAN+rVV10": 0.6, "HSE06-D3(BJ)": 0.64, "rev-vdW-DF2": 0.61, "RPBE": 0.77, "ωB97M-V": 0.6}, {"member": "GaF₃", "note": "F* + SiHCl(CH₃)₂ → Cl* + SiHF(CH₃)₂. Si goes to a terminal F that isn't bonded to that Ga atom. Once the gas had left, the ligand moved to another atom.", "r²SCAN+rVV10": 0.49, "HSE06-D3(BJ)": 0.5, "rev-vdW-DF2": 0.47, "RPBE": 0.53, "ωB97M-V": 0.48}], "agreement": {"margin": 0.03, "all methods but RPBE": {"on_each_member's_sign": {"agree": 2, "disagree": 0}, "on_each_pair's_order": {"agree": 1, "disagree": 0}}, "all methods": {"on_each_member's_sign": {"agree": 2, "disagree": 0}, "on_each_pair's_order": {"agree": 1, "disagree": 0}}, "HSE06-D3(BJ) against r²SCAN+rVV10": {"on_each_member's_sign": {"agree": 2, "disagree": 0}, "on_each_pair's_order": {"agree": 1, "disagree": 0}, "mean_difference": 0.025, "mean_absolute_difference_as_percent_of_the_mean_size": 4.6, "mean_absolute_difference_in_changes_between_members_as_percent_of_their_mean_size": 27.3}, "rev-vdW-DF2 against r²SCAN+rVV10": {"on_each_member's_sign": {"agree": 2, "disagree": 0}, "on_each_pair's_order": {"agree": 1, "disagree": 0}, "mean_difference": -0.005, "mean_absolute_difference_as_percent_of_the_mean_size": 2.8, "mean_absolute_difference_in_changes_between_members_as_percent_of_their_mean_size": 27.3}, "ωB97M-V against r²SCAN+rVV10": {"on_each_member's_sign": {"agree": 2, "disagree": 0}, "on_each_pair's_order": {"agree": 1, "disagree": 0}, "mean_difference": -0.005, "mean_absolute_difference_as_percent_of_the_mean_size": 0.9, "mean_absolute_difference_in_changes_between_members_as_percent_of_their_mean_size": 9.1}, "RPBE against r²SCAN+rVV10": {"on_each_member's_sign": {"agree": 2, "disagree": 0}, "on_each_pair's_order": {"agree": 1, "disagree": 0}, "mean_difference": 0.105, "mean_absolute_difference_as_percent_of_the_mean_size": 19.3, "mean_absolute_difference_in_changes_between_members_as_percent_of_their_mean_size": 118.2}}}, {"quantity": "the largest rise on the whole way from the reactants to the products, any desorption included, in eV", "methods_and_checks": ["A model of a step in thermal atomic layer etching. Materials and reagents are varied systematically, so this pair needn't be a known or workable etch. A star marks what is bound to the surface. Each gas is the one written molecule, though some would condense or form dimers, as those of Al and Ga do strongly. Plane-wave PAW DFT on slabs in the DFT code, with no zero-point terms. A learned potential proposed the structures, r²SCAN+rVV10 converged them, and any other method is a single point on those. This sort missed our check against the temperatures at which chlorosilanes begin to exchange Cl for F on fluoride powders, which tests only an order. Over 14 cases, the path's highest point over the free reagent in r²SCAN+rVV10 put 16 of 22 like pairs (73%) in the measured order, where the mark was 75% and chance gives 50%. No other reagent or sort of surface was tested. Si(CH₃)₄, which doesn't react, lay above SiCl₄ on 5 of the 5 fluorides that have both values, where the mark was 5 of 6. No single step's measured barrier was found. RPBE has no dispersion term, so can put a state that dispersion binds, as it does a large adsorbed molecule, far too high. The methods' agreement is therefore also counted without it. A search with twice the effort and another seed led DFT to a highest saddle or a product over 0.1 eV lower in 8 of 28 repeated cases (by up to 1.19 eV), and to another sort of outcome in 3. On bare oxides alone, it found a lower one in 4 of 7. "], "members": [{"member": "AlF₃", "note": "F* + SiHCl(CH₃)₂ → Cl* + SiHF(CH₃)₂. Si goes to a terminal F that isn't bonded to that Al atom. In r²SCAN+rVV10 this path's own products lie 0.5 eV above the saddle. Once the gas had left, the ligand moved to another atom. In r²SCAN+rVV10 it is the leaving molecule's desorption (with any later settling of the surface), after the exchange, from the most strongly bound state that a separate search found, into which no path was calculated. Along the path alone it's 1.07 eV.", "r²SCAN+rVV10": 1.69, "HSE06-D3(BJ)": 1.59, "rev-vdW-DF2": 1.47, "RPBE": 0.77, "ωB97M-V": 1.67}, {"member": "GaF₃", "note": "F* + SiHCl(CH₃)₂ → Cl* + SiHF(CH₃)₂. Si goes to a terminal F that isn't bonded to that Ga atom. Once the gas had left, the ligand moved to another atom. In r²SCAN+rVV10 it is the leaving molecule's desorption (with any later settling of the surface), after the exchange, from the most strongly bound state that a separate search found, into which no path was calculated. Along the path alone it's 0.80 eV.", "r²SCAN+rVV10": 1.45, "HSE06-D3(BJ)": 1.3, "rev-vdW-DF2": 1.18, "RPBE": 0.53, "ωB97M-V": 1.41}], "agreement": {"margin": 0.03, "all methods but RPBE": {"on_each_member's_sign": {"agree": 2, "disagree": 0}, "on_each_pair's_order": {"agree": 1, "disagree": 0}}, "all methods": {"on_each_member's_sign": {"agree": 2, "disagree": 0}, "on_each_pair's_order": {"agree": 1, "disagree": 0}}, "HSE06-D3(BJ) against r²SCAN+rVV10": {"on_each_member's_sign": {"agree": 2, "disagree": 0}, "on_each_pair's_order": {"agree": 1, "disagree": 0}, "mean_difference": -0.125, "mean_absolute_difference_as_percent_of_the_mean_size": 8.0, "mean_absolute_difference_in_changes_between_members_as_percent_of_their_mean_size": 20.8}, "rev-vdW-DF2 against r²SCAN+rVV10": {"on_each_member's_sign": {"agree": 2, "disagree": 0}, "on_each_pair's_order": {"agree": 1, "disagree": 0}, "mean_difference": -0.245, "mean_absolute_difference_as_percent_of_the_mean_size": 15.6, "mean_absolute_difference_in_changes_between_members_as_percent_of_their_mean_size": 20.8}, "ωB97M-V against r²SCAN+rVV10": {"on_each_member's_sign": {"agree": 2, "disagree": 0}, "on_each_pair's_order": {"agree": 1, "disagree": 0}, "mean_difference": -0.03, "mean_absolute_difference_as_percent_of_the_mean_size": 1.9, "mean_absolute_difference_in_changes_between_members_as_percent_of_their_mean_size": 8.3}, "RPBE against r²SCAN+rVV10": {"on_each_member's_sign": {"agree": 2, "disagree": 0}, "on_each_pair's_order": {"agree": 1, "disagree": 0}, "mean_difference": -0.92, "mean_absolute_difference_as_percent_of_the_mean_size": 58.6, "mean_absolute_difference_in_changes_between_members_as_percent_of_their_mean_size": 0.0}}}, {"quantity": "the saddle's energy from the gas, in eV", "methods_and_checks": ["A model of a step in thermal atomic layer etching. Materials and reagents are varied systematically, so this pair needn't be a known or workable etch. A star marks what is bound to the surface. Each gas is the one written molecule, though some would condense or form dimers, as those of Al and Ga do strongly. Plane-wave PAW DFT on slabs in the DFT code, with no zero-point terms. A learned potential proposed the structures, r²SCAN+rVV10 converged them, and any other method is a single point on those. This sort missed our check against the temperatures at which chlorosilanes begin to exchange Cl for F on fluoride powders, which tests only an order. Over 14 cases, the path's highest point over the free reagent in r²SCAN+rVV10 put 16 of 22 like pairs (73%) in the measured order, where the mark was 75% and chance gives 50%. No other reagent or sort of surface was tested. Si(CH₃)₄, which doesn't react, lay above SiCl₄ on 5 of the 5 fluorides that have both values, where the mark was 5 of 6. No single step's measured barrier was found. RPBE has no dispersion term, so can put a state that dispersion binds, as it does a large adsorbed molecule, far too high. The methods' agreement is therefore also counted without it. A search with twice the effort and another seed led DFT to a highest saddle or a product over 0.1 eV lower in 8 of 28 repeated cases (by up to 1.19 eV), and to another sort of outcome in 3. On bare oxides alone, it found a lower one in 4 of 7. "], "members": [{"member": "AlF₃", "note": "F* + SiHCl(CH₃)₂ → Cl* + SiHF(CH₃)₂. Si goes to a terminal F that isn't bonded to that Al atom. In r²SCAN+rVV10 this path's own products lie 0.5 eV above the saddle. Once the gas had left, the ligand moved to another atom.", "r²SCAN+rVV10": -0.51, "HSE06-D3(BJ)": -0.41, "rev-vdW-DF2": -0.32, "RPBE": 0.72, "ωB97M-V": -0.5}, {"member": "GaF₃", "note": "F* + SiHCl(CH₃)₂ → Cl* + SiHF(CH₃)₂. Si goes to a terminal F that isn't bonded to that Ga atom. Once the gas had left, the ligand moved to another atom.", "r²SCAN+rVV10": -0.68, "HSE06-D3(BJ)": -0.55, "rev-vdW-DF2": -0.49, "RPBE": 0.5, "ωB97M-V": -0.66}], "agreement": {"margin": 0.03, "all methods but RPBE": {"on_each_member's_sign": {"agree": 2, "disagree": 0}, "on_each_pair's_order": {"agree": 1, "disagree": 0}}, "all methods": {"on_each_member's_sign": {"agree": 0, "disagree": 2}, "on_each_pair's_order": {"agree": 1, "disagree": 0}}, "HSE06-D3(BJ) against r²SCAN+rVV10": {"on_each_member's_sign": {"agree": 2, "disagree": 0}, "on_each_pair's_order": {"agree": 1, "disagree": 0}, "mean_difference": 0.115, "mean_absolute_difference_as_percent_of_the_mean_size": 19.3, "mean_absolute_difference_in_changes_between_members_as_percent_of_their_mean_size": 17.6}, "rev-vdW-DF2 against r²SCAN+rVV10": {"on_each_member's_sign": {"agree": 2, "disagree": 0}, "on_each_pair's_order": {"agree": 1, "disagree": 0}, "mean_difference": 0.19, "mean_absolute_difference_as_percent_of_the_mean_size": 31.9, "mean_absolute_difference_in_changes_between_members_as_percent_of_their_mean_size": 0.0}, "ωB97M-V against r²SCAN+rVV10": {"on_each_member's_sign": {"agree": 2, "disagree": 0}, "on_each_pair's_order": {"agree": 1, "disagree": 0}, "mean_difference": 0.015, "mean_absolute_difference_as_percent_of_the_mean_size": 2.5, "mean_absolute_difference_in_changes_between_members_as_percent_of_their_mean_size": 5.9}, "RPBE against r²SCAN+rVV10": {"on_each_member's_sign": {"agree": 0, "disagree": 2}, "on_each_pair's_order": {"agree": 1, "disagree": 0}, "mean_difference": 1.21, "mean_absolute_difference_as_percent_of_the_mean_size": 202.5, "mean_absolute_difference_in_changes_between_members_as_percent_of_their_mean_size": 29.4}}}, {"quantity": "the adsorption energy, in eV", "methods_and_checks": ["A model of a step in thermal atomic layer etching. Materials and reagents are varied systematically, so this pair needn't be a known or workable etch. A star marks what is bound to the surface. Each gas is the one written molecule, though some would condense or form dimers, as those of Al and Ga do strongly. Plane-wave PAW DFT on slabs in the DFT code, with no zero-point terms. A learned potential proposed the structures, r²SCAN+rVV10 converged them, and any other method is a single point on those. This sort missed our check against the temperatures at which chlorosilanes begin to exchange Cl for F on fluoride powders, which tests only an order. Over 14 cases, the path's highest point over the free reagent in r²SCAN+rVV10 put 16 of 22 like pairs (73%) in the measured order, where the mark was 75% and chance gives 50%. No other reagent or sort of surface was tested. Si(CH₃)₄, which doesn't react, lay above SiCl₄ on 5 of the 5 fluorides that have both values, where the mark was 5 of 6. No single step's measured barrier was found. RPBE has no dispersion term, so can put a state that dispersion binds, as it does a large adsorbed molecule, far too high. The methods' agreement is therefore also counted without it. A search with twice the effort and another seed led DFT to a highest saddle or a product over 0.1 eV lower in 8 of 28 repeated cases (by up to 1.19 eV), and to another sort of outcome in 3. On bare oxides alone, it found a lower one in 4 of 7. "], "members": [{"member": "AlF₃", "note": "F* + SiHCl(CH₃)₂ → Cl* + SiHF(CH₃)₂. Once the gas had left, the ligand moved to another atom.", "r²SCAN+rVV10": -1.11, "HSE06-D3(BJ)": -1.04, "rev-vdW-DF2": -0.93, "RPBE": -0.05, "ωB97M-V": -1.1}, {"member": "GaF₃", "note": "F* + SiHCl(CH₃)₂ → Cl* + SiHF(CH₃)₂. Once the gas had left, the ligand moved to another atom.", "r²SCAN+rVV10": -1.17, "HSE06-D3(BJ)": -1.05, "rev-vdW-DF2": -0.97, "RPBE": -0.04, "ωB97M-V": -1.14}], "agreement": {"margin": 0.03, "all methods but RPBE": {"on_each_member's_sign": {"agree": 2, "disagree": 0}, "on_each_pair's_order": {"agree": 0, "disagree": 0, "too_close_to_tell": 1}}, "all methods": {"on_each_member's_sign": {"agree": 2, "disagree": 0}, "on_each_pair's_order": {"agree": 0, "disagree": 0, "too_close_to_tell": 1}}, "HSE06-D3(BJ) against r²SCAN+rVV10": {"on_each_member's_sign": {"agree": 2, "disagree": 0}, "on_each_pair's_order": {"agree": 0, "disagree": 0, "too_close_to_tell": 1}, "mean_difference": 0.095, "mean_absolute_difference_as_percent_of_the_mean_size": 8.3, "mean_absolute_difference_in_changes_between_members_as_percent_of_their_mean_size": 83.3}, "rev-vdW-DF2 against r²SCAN+rVV10": {"on_each_member's_sign": {"agree": 2, "disagree": 0}, "on_each_pair's_order": {"agree": 1, "disagree": 0}, "mean_difference": 0.19, "mean_absolute_difference_as_percent_of_the_mean_size": 16.7, "mean_absolute_difference_in_changes_between_members_as_percent_of_their_mean_size": 33.3}, "ωB97M-V against r²SCAN+rVV10": {"on_each_member's_sign": {"agree": 2, "disagree": 0}, "on_each_pair's_order": {"agree": 1, "disagree": 0}, "mean_difference": 0.02, "mean_absolute_difference_as_percent_of_the_mean_size": 1.8, "mean_absolute_difference_in_changes_between_members_as_percent_of_their_mean_size": 33.3}, "RPBE against r²SCAN+rVV10": {"on_each_member's_sign": {"agree": 2, "disagree": 0}, "on_each_pair's_order": {"agree": 0, "disagree": 0, "too_close_to_tell": 1}, "mean_difference": 1.09, "mean_absolute_difference_as_percent_of_the_mean_size": 96.1, "mean_absolute_difference_in_changes_between_members_as_percent_of_their_mean_size": 116.7}}}, {"quantity": "the reaction energy, in eV", "methods_and_checks": ["A model of a step in thermal atomic layer etching. Materials and reagents are varied systematically, so this pair needn't be a known or workable etch. A star marks what is bound to the surface. Each gas is the one written molecule, though some would condense or form dimers, as those of Al and Ga do strongly. Plane-wave PAW DFT on slabs in the DFT code, with no zero-point terms. A learned potential proposed the structures, r²SCAN+rVV10 converged them, and any other method is a single point on those. This sort missed our check against the temperatures at which chlorosilanes begin to exchange Cl for F on fluoride powders, which tests only an order. Over 14 cases, the path's highest point over the free reagent in r²SCAN+rVV10 put 16 of 22 like pairs (73%) in the measured order, where the mark was 75% and chance gives 50%. No other reagent or sort of surface was tested. Si(CH₃)₄, which doesn't react, lay above SiCl₄ on 5 of the 5 fluorides that have both values, where the mark was 5 of 6. No single step's measured barrier was found. RPBE has no dispersion term, so can put a state that dispersion binds, as it does a large adsorbed molecule, far too high. The methods' agreement is therefore also counted without it. A search with twice the effort and another seed led DFT to a highest saddle or a product over 0.1 eV lower in 8 of 28 repeated cases (by up to 1.19 eV), and to another sort of outcome in 3. On bare oxides alone, it found a lower one in 4 of 7. "], "members": [{"member": "AlF₃", "note": "F* + SiHCl(CH₃)₂ → Cl* + SiHF(CH₃)₂. Once the gas had left, the ligand moved to another atom. A first search with the ligand held on the reacting atom put it 0.6 eV higher in r²SCAN+rVV10.", "r²SCAN+rVV10": -0.04, "HSE06-D3(BJ)": -0.05, "rev-vdW-DF2": -0.01, "RPBE": 0.09, "ωB97M-V": -0.07}, {"member": "GaF₃", "note": "F* + SiHCl(CH₃)₂ → Cl* + SiHF(CH₃)₂. Once the gas had left, the ligand moved to another atom. A first search with the ligand held on the reacting atom put it 0.2 eV higher in r²SCAN+rVV10.", "r²SCAN+rVV10": -0.6, "HSE06-D3(BJ)": -0.61, "rev-vdW-DF2": -0.6, "RPBE": -0.46, "ωB97M-V": -0.64}], "agreement": {"margin": 0.03, "all methods but RPBE": {"on_each_member's_sign": {"agree": 1, "disagree": 0, "too_close_to_tell": 1}, "on_each_pair's_order": {"agree": 1, "disagree": 0}}, "all methods": {"on_each_member's_sign": {"agree": 1, "disagree": 1}, "on_each_pair's_order": {"agree": 1, "disagree": 0}}, "HSE06-D3(BJ) against r²SCAN+rVV10": {"on_each_member's_sign": {"agree": 2, "disagree": 0}, "on_each_pair's_order": {"agree": 1, "disagree": 0}, "mean_difference": -0.01, "mean_absolute_difference_as_percent_of_the_mean_size": 3.1, "mean_absolute_difference_in_changes_between_members_as_percent_of_their_mean_size": 0.0}, "rev-vdW-DF2 against r²SCAN+rVV10": {"on_each_member's_sign": {"agree": 1, "disagree": 0, "too_close_to_tell": 1}, "on_each_pair's_order": {"agree": 1, "disagree": 0}, "mean_difference": 0.015, "mean_absolute_difference_as_percent_of_the_mean_size": 4.7, "mean_absolute_difference_in_changes_between_members_as_percent_of_their_mean_size": 5.4}, "ωB97M-V against r²SCAN+rVV10": {"on_each_member's_sign": {"agree": 2, "disagree": 0}, "on_each_pair's_order": {"agree": 1, "disagree": 0}, "mean_difference": -0.035, "mean_absolute_difference_as_percent_of_the_mean_size": 10.9, "mean_absolute_difference_in_changes_between_members_as_percent_of_their_mean_size": 1.8}, "RPBE against r²SCAN+rVV10": {"on_each_member's_sign": {"agree": 1, "disagree": 1}, "on_each_pair's_order": {"agree": 1, "disagree": 0}, "mean_difference": 0.135, "mean_absolute_difference_as_percent_of_the_mean_size": 42.2, "mean_absolute_difference_in_changes_between_members_as_percent_of_their_mean_size": 1.8}}}]}